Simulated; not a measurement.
{"formula": "Tl2Ru2O7", "space_group": "Fd-3m", "property": "Mössbauer parameters", "of": {"nucleus": "99Ru"}, "method": {"name": "r²SCAN", "program": "dft", "known_error": "In our tests its isomer shifts missed 11 measured ones by 0.06 mm/s on average, of a range of 1.9."}, "notes": ["The parameters are for atoms at rest. Velocities are for the γ ray of 89.4 keV. The coupling is eQVzz, for the excited level's tabulated quadrupole moment Q of +231 mb (Stone, IAEA, INDC(NDS)-0833, 2021).", "The hyperfine field rests on the calculated magnetic order, leaves out its orbital and dipolar parts, which can be as large, and isn't given as a value. In our tests on two oxides, with parallel spins, it was 0.9 and 2.9 times the measured one.", "The isomer shift is against Ru metal, from the density at the nucleus by a straight line that is fitted to the measured shifts of 11 sites. Four of those are complex ions, which we calculated in salts of our own choice. We haven't compared this nucleus's calculated couplings with measured ones.", "Spin–orbit coupling is left out, which can move the gradients at and beside Tl. In our tests it moved some heavy elements' by next to nothing, and Bi's in Bi₂Se₃ by over half.", "The gradients are those of the magnetic state, whose order, uneven filling of the orbitals or slight distortion can give a site a gradient or an asymmetry that the structure's symmetry forbids.", "The gradient at Ru depends on how its open d shell is filled, which spin–orbit coupling, left out here, can change. In our tests on four salts of Fe with nearly degenerate d orbitals, the splittings were mostly 1.6 to 3 times too large.", "The remaining notes are on the crystal's structure and ground state.", "The magnetic orders were compared without spin–orbit coupling, which is strong on Ru, and can change which is lowest.", "r²SCAN can choose the wrong magnetic order, or give one to a crystal that really has none."], "caution": "The crystal's structure or ground state is in some doubt; see the notes after the results.", "values": {"sites": {"Ru": {"isomer_shift_mm_per_s": -0.15, "quadrupole_coupling_mm_per_s": -0.98, "Vzz_1e21_V_per_m2": -12.6, "asymmetry": 0.19, "Vzz_axis": "along ⟨111⟩", "contact_hyperfine_field_T": null}}}, "structure": {"origin_choice": 2, "cell": {"a": 10.217}, "sites": [["Tl", "16c", 0, 0, 0], ["Ru", "16d", 0.5, 0.5, 0.5], ["O", "8a", 0.125, 0.125, 0.125], ["O", "48f", 0.4244, 0.125, 0.125]], "relaxed_in": "r²SCAN", "starting_structure": "a calculated one from the Materials Project"}, "ground_state": {"method": "r²SCAN", "program": "dft", "energy_above_hull_meV_per_atom": 0, "magnetic_order": "antiferromagnetic", "kind_of_order_is_decided_in_this_method": false}, "notes_on_the_results": {"notes": ["At Ru the calculation gives a contact hyperfine field of size 36.7 T.", "By Löwdin's projections, Ru's d orbitals hold 6.09 electrons, and dxy + dx²−y² − (dxz + dyz)/2 − dz² is −0.47, with z along the axis of Vzz. These counts move charge from anions to cations, so they compare only between sites with like neighbours, and to about 0.03 electron. A positive imbalance makes Vzz more positive, but uneven p orbitals, which aren't counted, often outweigh it.", "The remaining notes are on the crystal's structure and ground state.", "The magnetic order is undecided, since the states that were compared may fill their orbitals differently.", "In its magnetic order, a distortion shifts atoms by up to 0.03 Å, which is averaged out in the structure that is given.", "Without a U, the gap in r²SCAN of a compound with moments on an open d shell can be several times too narrow."]}, "run_times": {"this_property": ["r²SCAN single point with electric field gradients (22 atoms, 5×5×5 k-mesh, spin-polarised): 21 s on 16 vCPUs (AMD EPYC).", "r²SCAN single point (22 atoms, 5×5×5 k-mesh, spin-polarised): 26 s on 16 vCPUs (AMD EPYC).", "Together these used 13 vCPU-minutes."]}}